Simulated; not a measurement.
{"formula": "Zr4Nb2C3S3", "space_group": "C2/c", "property": "Bader charges", "method": {"name": "r²SCAN, with Bader's analysis of the density", "program": "our DFT code", "known_error": "In our tests on over 100 crystals, our DFT code's and VASP's mean charges of an element differed by 0.01 e in the median, and by about 0.3 e at most, in perchlorates, where our DFT code's match a calculation with all the electrons."}, "notes": ["A Bader charge is not an oxidation state: in a salt it's usually smaller, and in an alloy it also counts how the atoms share the space.", "Our own script averages the atoms' charges, and gives any maximum of the density on a bond between two like atoms of a non-metal or metalloid to those atoms.", "Electrons between the atoms, as in an electride, count as an atom's unless the density has a maximum there."], "structure": {"cell": {"a": 10.169, "b": 5.88, "c": 12.42, "beta": 105.75}, "sites": [["Zr", "8f", 0.1175, 0.0817, 0.1019], ["Zr", "8f", 0.2151, 0.0838, 0.398], ["Nb", "8f", 0.0545, 0.4153, 0.9091], ["C", "4c", 0.25, 0.25, 0], ["C", "8f", 0.0825, 0.2521, 0.5], ["S", "4e", 0, 0.9039, 0.25], ["S", "8f", 0.1606, 0.4225, 0.2496]], "relaxed_in": "r²SCAN", "starting_structure": "a calculated one from the Open Quantum Materials Database"}, "values": {"mean_charges_e": {"Zr": 1.81, "Nb": 1.52, "C": -2.08, "S": -1.35}, "mean_basin_volumes_Å3": {"Zr": 12.4, "Nb": 13.0, "C": 13.7, "S": 20.6}}, "ground_state": {"method": "r²SCAN", "program": "our DFT code", "energy_above_hull_meV_per_atom": 20, "magnetic_order": "none"}, "run_times": {"this_property": ["Our DFT code, r²SCAN single point with Bader charges (24 atoms, 288 k-points): 32 s on 16 vCPUs (Intel Xeon)."]}}